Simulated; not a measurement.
{"formula": "InB5O8(OH)2", "space_group": "C2", "property": "effective masses", "method": {"name": "r²SCAN without spin–orbit coupling or phonons, as the bare bands' conductivity masses, averaged over each edge's carriers at 300 K", "program": "The DFT code and BoltzTraP2 26.3.1", "known_error": "We have no test on bands as narrow as its holes', whose masses depend strongly on the functional, and whose real carriers often hop as small polarons, while in our tests the electrons' masses of 12 semiconductors were 8% off HSE06's."}, "notes": ["A carrier's mass is the harmonic mean over directions.", "The distance to the next band is the least at one k-point, among the states within 0.1 eV of the edge.", "Coordinates of k are in the reciprocal axes of the conventional cell.", "The remaining notes are on the crystal's structure and ground state.", "The gap in r²SCAN is typically 20 to 30% too narrow, by our tests."], "values": {"electron_mass_mₑ": 1.4, "electron_masses_by_direction_mₑ": {"at 26° from the normal to the bc plane": 1.3, "at 3° from [10−1]": 1.4, "along b": 1.4}, "electron_density_of_states_mass_mₑ": 1.2, "effective_density_of_conduction_states_at_300_K_per_cm3": 3.4e+19, "conduction_bottom_at": "Γ", "distance_to_the_next_conduction_band_eV": 2.99, "hole_mass_mₑ": 8.1, "hole_masses_by_direction_mₑ": {"at 25° from [101]": 7.5, "at 12° from [10−1]": 8.1, "along b": 8.7}, "hole_density_of_states_mass_mₑ": 15, "effective_density_of_valence_states_at_300_K_per_cm3": 1.4e+21, "valence_top_at": "near k = (0.06, 0.58, −0.26)", "distance_to_the_next_valence_band_eV": 0.07}, "structure": {"cell": {"a": 4.377, "b": 7.856, "c": 8.594, "beta": 104}, "sites": [["In", "2a", 0, 0.0009, 0], ["H", "4c", 0.2197, 0.4819, 0.4248], ["B", "2b", 0, 0.7451, 0.5], ["B", "4c", 0.0966, 0.6725, 0.2246], ["B", "4c", 0.1129, 0.343, 0.22], ["O", "4c", 0.1403, 0.646, 0.3953], ["O", "4c", 0.1831, 0.5116, 0.1558], ["O", "4c", 0.2289, 0.3207, 0.819], ["O", "4c", 0.2395, 0.7075, 0.8501], ["O", "4c", 0.2466, 0.8525, 0.6037]], "relaxed_in": "r²SCAN", "starting_structure": "a calculated one from the Materials Cloud three-dimensional crystals database, as copied in the data set Massive Atomic Diversity"}, "ground_state": {"method": "r²SCAN", "program": "dft", "energy_above_hull_meV_per_atom": 0, "magnetic_order": "none"}, "run_times": {"this_property": ["r²SCAN single point with band energies, 5 runs (18 atoms, 75 k-points): from 6 s (bands at 66 k-points) to 16 s (bands at 320 k-points) on 16 vCPUs (AMD EPYC), summing to 62 s.", "r²SCAN single point with band energies (18 atoms, 75 k-points, bands at 1 k-point): 11 s on 4 vCPUs (AMD EPYC).", "BoltzTraP2, band interpolation and Boltzmann transport (18 atoms, 4 bands, 436 irreducible k-points): 10 s on 4 vCPUs (AMD EPYC).", "Together these used 18 vCPU-minutes."]}}